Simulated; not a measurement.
{"formula": "C32H26CoF6N4O6", "space_group": "P-1", "property": "effective masses", "method": {"name": "r²SCAN+rVV10 without spin–orbit coupling or phonons, as the bare bands' conductivity masses, averaged over each edge's carriers at 300 K", "program": "The DFT code and BoltzTraP2 26.3.1"}, "notes": ["A carrier's mass is the harmonic mean over directions.", "The distance to the next band is the least at one k-point, among the states within 0.1 eV of the edge.", "A density-of-states mass is that of one band with both spins which would hold as many carriers.", "The moments are held in their order, which a real crystal may have lost at 300 K. Another order, even of nearly the same energy, can halve or double a heavy mass.", "Values are capped at 50 mₑ. A heavier mass is only rough, and the interpolation's noise can make it far too light.", "The remaining notes are on the crystal's structure and ground state.", "Without a U, the gap in r²SCAN+rVV10 of a compound with moments on an open d shell can be several times too narrow.", "r²SCAN+rVV10 can choose the wrong magnetic order, or give one to a crystal that really has none."], "caution": "Some of these results are doubtful; see the notes after them.", "structure": {"cell": {"a": 5.434, "b": 11.287, "c": 12.338, "alpha": 96.41, "beta": 86.21, "gamma": 75}, "sites": [["N", "2i", 0.0475, 0.1721, 0.9634], ["N", "2i", 0.2125, 0.3303, 0.9533], ["H", "2i", -0.1831, 0.3343, 0.5573], ["H", "2i", 0.2176, 0.7819, 0.1573], ["H", "2i", -0.0115, 0.4127, 0.8294], ["H", "2i", 0.1833, 0.9398, 0.4237], ["H", "2i", 0.2749, 0.5038, 0.8328], ["H", "2i", 0.2824, 0.8663, 0.5886], ["H", "2i", 0.108, 0.2069, 0.6705], ["H", "2i", 0.22, 0.9285, 0.8153], ["H", "2i", 0.3424, 0.1969, 0.0626], ["H", "2i", 0.5156, 0.6544, 0.8741], ["H", "2i", 0.4438, 0.9572, 0.8832], ["H", "2i", 0.5746, 0.7428, 0.7024], ["H", "2i", 0.3952, 0.1045, 0.7653], ["Co", "1a", 0, 0, 0], ["C", "2i", -0.0676, 0.2411, 0.8864], ["C", "2i", -0.0677, 0.3799, 0.3501], ["C", "2i", 0.033, 0.3386, 0.8784], ["C", "2i", 0.2016, 0.9902, 0.2222], ["C", "2i", 0.0144, 0.2903, 0.526], ["C", "2i", 0.2138, 0.2282, 1.0027], ["C", "2i", 0.1042, 0.3051, 0.4213], ["C", "2i", 0.3717, 0.502, 0.9065], ["C", "2i", 0.3777, 0.9043, 0.3841], ["C", "2i", 0.179, 0.2195, 0.5897], ["C", "2i", 0.417, 0.9263, 0.2806], ["C", "2i", 0.359, 0.4152, 0.977], ["C", "2i", 0.4786, 0.8213, 0.5557], ["C", "2i", 0.511, 0.5869, 0.9294], ["C", "2i", 0.5636, 0.8354, 0.4494], ["C", "2i", 0.3567, 0.2478, 0.3798], ["O", "2i", 0.0204, 0.975, 0.73], ["O", "2i", 0.2579, 1.0007, 0.1214], ["O", "2i", 0.3127, 0.9114, 0.8823], ["F", "2i", -0.1338, 0.3087, 0.2671], ["F", "2i", 0.2863, 0.5475, 0.5958], ["F", "2i", 0.0498, 0.4554, 0.3003]], "relaxed_in": "r²SCAN+rVV10", "starting_structure": "a measured one from the Crystallography Open Database"}, "values": {"electron_mass_mₑ": 3.9, "electron_masses_by_direction_mₑ": {"at 19° from a": 2.0, "along [10−1]": 3.8, "normal to the ac plane": "over 50"}, "electron_density_of_states_mass_mₑ": 2.6, "effective_density_of_conduction_states_at_300_K_per_cm3": 1e+20, "conduction_bottom_at": "Γ", "distance_to_the_next_conduction_band_of_its_spin_eV": 0.15, "distance_to_the_conduction_bottom_of_the_other_spin_eV": 0.06, "hole_mass_mₑ": 20, "hole_masses_by_direction_mₑ": {"at 23° from [110]": 8.6, "at 16° from [1−10]": 29, "normal to the ab plane": "over 50"}, "hole_density_of_states_mass_mₑ": 5.2, "effective_density_of_valence_states_at_300_K_per_cm3": 3e+20, "valence_top_at": "Γ", "distance_to_the_next_valence_band_of_its_spin_eV": 0.08, "distance_to_the_valence_top_of_the_other_spin_eV": 0.58}, "ground_state": {"method": "r²SCAN+rVV10", "program": "dft", "energy_above_hull_meV_per_atom": 266, "magnetic_order": "ferromagnetic", "kind_of_order_is_decided_in_this_method": false}, "notes_on_the_results": {"notes": ["Electrons, whose edge lies at Γ: 2.02 mₑ at 19° from a, 3.78 along [10−1] and 57 normal to the ac plane, with a harmonic mean of 3.86. Their density-of-states mass, that of one band with both spins which would hold as many carriers as all their valleys do, is 2.58 mₑ. At the edge's own wavevector, the next band of its spin lies 0.42 eV higher. Among the states within 0.1 eV of the edge, that vertical distance falls to about 0.15 eV. The other spin's edge lies about 0.06 eV higher.", "Holes, whose edge lies at Γ: 8.64 mₑ at 23° from [110], 28.8 at 16° from [1−10] and 2000 normal to the ab plane, with a harmonic mean of 19.9. Their density-of-states mass, that of one band with both spins which would hold as many carriers as all their valleys do, is 5.23 mₑ. At the edge's own wavevector, the next band of its spin lies 0.19 eV lower. Among the states within 0.1 eV of the edge, that vertical distance falls to about 0.08 eV. The other spin's edge lies about 0.58 eV lower.", "The gap of these bands, 1.34 eV, is well under HSE06's, 3.10, but HSE06 can overstate the gaps of such compounds, so either may be the nearer.", "The remaining notes are on the crystal's structure and ground state.", "The crystal's relaxation moved far from the starting structure.", "Its volume ends 12% smaller and its cell's c ends 6% shorter than in the measured structure from which it began. The calculation leaves out thermal and zero-point expansion.", "The magnetic order is undecided, since the lowest states are too close to rank with confidence.", "The gap depends on the order: in r²SCAN+rVV10 and on the same k-points, another state, with opposed spins and no net moment, has a gap that is 0.06 eV wider."], "on_the_method": {"known_error": "We have no test on magnets or on bands as narrow as its electrons' and holes', whose masses depend strongly on the functional, and whose real carriers often hop as small polarons."}}, "run_times": {"this_property": ["r²SCAN+rVV10 single point with band energies, 4 runs (75 atoms, 72 k-points, spin-polarised): from 2.4 min (bands at 43 k-points) to 17 min (bands at 320 k-points) on 16 vCPUs, summing to 30 min.", "BoltzTraP2, band interpolation and Boltzmann transport (75 atoms, 7 bands, 262 irreducible k-points): 4 s on 4 vCPUs (AMD EPYC).", "Together these used 8.1 vCPU-hours."]}}